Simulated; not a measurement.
{"formula": "CsWCl6", "space_group": "R-3", "property": "effective masses", "method": {"name": "r²SCAN+U+rVV10 without spin–orbit coupling or phonons, as the bare bands' conductivity masses, averaged over each edge's carriers at 300 K", "program": "The DFT code and BoltzTraP2 26.3.1"}, "notes": ["A carrier's mass is the harmonic mean over directions.", "The distance to the next band is the least at one k-point, among the states within 0.1 eV of the edge.", "Spin–orbit coupling on its heavy atoms can change the masses markedly.", "The moments are held in their order, which a real crystal may have lost at 300 K. Another order, even of nearly the same energy, can halve or double a heavy mass.", "These masses can depend strongly on the U, and with the same U two codes differed by a quarter in one of our tests. Real carriers in such a crystal may hop as small polarons, which are left out.", "The remaining notes are on the crystal's structure and ground state.", "The magnetic orders were compared without spin–orbit coupling, which is strong on W, and can change which is lowest.", "r²SCAN+U+rVV10 can choose the wrong magnetic order, or give one to a crystal that really has none.", "A U can give moments to a compound with one d electron that really has none, as it does the metal SrVO₃, and VO₂, whose ions really pair.", "With a U, an order of the d orbitals can distort a crystal far more than it really does."], "caution": "Some of these results are doubtful; see the notes after them.", "values": {"electron_mass_mₑ": 15, "electron_masses_by_direction_mₑ": {"in the ab plane": 17, "along c": 12}, "electron_density_of_states_mass_mₑ": 16, "effective_density_of_conduction_states_at_300_K_per_cm3": 1.6e+21, "distance_to_the_next_conduction_band_of_its_spin_eV": 0.0, "hole_mass_mₑ": 41, "hole_masses_by_direction_mₑ": {"in the ab plane": 39, "along c": 47}, "hole_density_of_states_mass_mₑ": 18, "effective_density_of_valence_states_at_300_K_per_cm3": 1.9e+21, "distance_to_the_next_valence_band_of_its_spin_eV": 0.89}, "structure": {"cell": {"a": 9.378, "c": 8.769}, "sites": [["Cs", "3a", 0, 0, 0], ["W", "3b", 0, 0, 0.5], ["Cl", "18f", 0.0507, 0.225, 0.6532]], "relaxed_in": "r²SCAN+U+rVV10 (U = 3 eV on W)", "starting_structure": "a calculated one from the Alexandria database"}, "ground_state": {"method": "r²SCAN+U+rVV10", "program": "dft", "energy_above_hull_meV_per_atom": 8, "magnetic_order": "antiferromagnetic"}, "notes_on_the_results": {"notes": ["Two bands of one spin meet at the conduction bottom, to within 5 meV.", "The magnetic cell is twice as large as the crystal's primitive cell. That folds the bands, so the next band can be the same one, brought from another wavevector.", "The remaining notes are on the crystal's structure and ground state.", "The crystal's relaxation began in space group R-3m with 8 atoms in the primitive cell, and didn't keep that symmetry.", "The crystal lies 8 meV per atom above another structure of this formula, a measured one (COD 1527332) in space group C2/c.", "The gap in r²SCAN+U+rVV10 may be too narrow, but a U on Mo or W can also open a gap in a crystal that is really a metal."], "on_the_method": {"known_error": "We have no test on magnets or on bands as narrow as its electrons' and holes', whose masses depend strongly on the functional and the U, and whose real carriers often hop as small polarons."}}, "run_times": {"this_property": ["r²SCAN+U+rVV10 single point with band energies, 4 runs (16 atoms, 105 k-points, spin-polarised): from 36 s (bands at 76 k-points) to 2.0 min (bands at 306 k-points) on 16 vCPUs (Intel Xeon), summing to 4.8 min.", "BoltzTraP2, band interpolation and Boltzmann transport (16 atoms, 6 bands, 342 irreducible k-points): 4 s on 4 vCPUs (AMD EPYC).", "Together these used 77 vCPU-minutes."]}}